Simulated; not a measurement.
{"formula": "NaMgF3", "space_group": "Pnma", "property": "relaxed structure and ground state", "method": {"name": "revPBE", "program": "dft", "in_general": "The crystal is relaxed with density functional theory in a plane-wave PAW code, using revPBE, a GGA functional, with spin. DFT starts from a learned potential's guess (PET-MAD or PET-OMat) where that lies near the starting structure, and from the starting structure too where the guess goes far. A few collinear magnetic orders are tried wherever a moment survives, and the relaxation keeps the starting symmetry unless such an order lowers it. All this is at 0 K, for perfectly ordered crystals, without zero-point energy, spin–orbit coupling, a Hubbard U or long-range dispersion forces."}, "structure": {"cell": {"a": 5.654, "b": 7.903, "c": 5.523}, "sites": [["Na", "4c", 0.0432, 0.25, 0.4905], ["Mg", "4a", 0, 0, 0], ["F", "4c", 0.4723, 0.25, 0.5869], ["F", "8d", 0.2066, 0.5453, 0.7046]], "relaxed_in": "revPBE", "starting_structure": "a measured one from the Crystallography Open Database", "before_relaxation": {"space_group": "Pnma", "cell": {"a": 5.489, "b": 7.669, "c": 5.362}, "sites": [["Na", "4c", 0.044, 0.25, 0.4906], ["Mg", "4a", 0, 0, 0], ["F", "4c", 0.4727, 0.25, 0.5863], ["F", "8d", 0.2041, 0.547, 0.703]]}}, "values": {"volume_Å3_per_atom": 12.34, "density_g_per_cm3": 2.81, "formation_energy_eV_per_atom": -3.115, "band_gap_eV": 6.7, "least_direct_gap_eV": 6.7, "magnetic_order": "none"}, "measured": ["Measured at 300 K: a = 5.489 Å, b = 7.669 Å and c = 5.362 Å (Mitchell et al., Physics and Chemistry of Minerals, 2007; COD 9010943). The relaxed volume is 9.3% larger. In the measured cell, the relaxed fractional coordinates put every atom within 0.03 Å of its measured place."], "notes_on_the_results": {"notes": ["Relaxed NaMgF₃: space group Pnma, 20 atoms in the primitive cell, 12.34 Å³ per atom, 2.81 g/cm³", "Neighbours: Na has 8 F at 2.37 to 2.77 Å [2 more F at 3.21 to 3.27 Å]. Mg has 6 F at 2.04 Å [MgF₆ octahedron]. F1 has 2 Mg at 2.04 Å (151° apart) and 2 Na at 2.37 and 2.48 Å. F2 has 2 Mg at 2.04 Å (152° apart) and 3 Na (1 at 2.40, 1 at 2.67 and 1 at 2.77 Å). The shortest Na–Mg distance is 3.25 Å, Na–Na 3.88 Å and Mg–Mg 3.95 Å.", "Formation energy: −3.115 eV per atom, from bcc Na (space group Im-3m), hcp Mg (space group P6_3/mmc) and F₂ molecules.", "Magnetism: no moments survive from a start with parallel spins.", "Band gap (revPBE): 6.70 eV, direct, at Γ."]}, "run_times": {"this_calculation": ["The learned potential PET-MAD, first guess at the structure, which DFT may not use (20 atoms): 10 s on 4 vCPUs (AMD EPYC).", "revPBE single point, 2 runs (20 atoms): 7 s (150 k-points) and 8 s (36 k-points, spin-polarised) on 4 vCPUs (AMD EPYC).", "revPBE relaxation (20 atoms, 36 k-points, 7 steps): 20 s on 4 vCPUs (AMD EPYC).", "revPBE single point with band energies, 2 runs (20 atoms, 36 k-points): 4 s (bands at 5 k-points) and 13 s (bands at 74 k-points) on 4 vCPUs (AMD EPYC).", "Together these used 4.1 vCPU-minutes."]}}